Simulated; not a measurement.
{"property": "core-level binding energies and their shifts (XPS)", "surface": "α-cristobalite SiO₂(101) with 4.9 single silanols per nm²", "species": "What this step leaves on the surface.", "step": "First ligand exchange, on α-cristobalite SiO₂(101) with 4.9 single silanols per nm²: SiMe₃(OEt) binds at O–H and loses Me as CH₄", "equation": "O–H* + SiMe₃(OEt) → O–SiMe₂(OEt)* + CH₄", "notation": "A star marks what is bound to the surface. Me is methyl and OEt is ethoxo.", "molecules": ["SiMe₃(OEt), ethoxytrimethylsilane", "CH₄, methane"], "structure_from": "r²SCAN+rVV10 in our DFT code relaxed it, after a search with a learned potential. In that functional the step's energy is -1.99 eV, where a negative one is downhill. That doesn't show that the step occurs, and the product may have lower forms.", "series": ["Core levels after a step on several surfaces: SiMe₃(OEt) binds at X–H and loses Me as CH₄, changing the surface", "Core levels after a step on α-cristobalite SiO₂(101) with 4.9 single silanols per nm²: a precursor of Si binds at O–H and loses Me as CH₄, changing the rest of the precursor", "Core levels after a step on α-cristobalite SiO₂(101) with 4.9 single silanols per nm²: SiMe₃(OEt) binds at O–H and loses L as HL, changing which ligand L reacts"], "slab": "The slab was cut from the bulk crystal, with two sheets of tetrahedra. Its lowest layers are held at the bulk's places, and their cut bonds are capped with H. Its top was annealed with the learned potential PET-MAD-S 1.6, and r²SCAN+rVV10 then chose among several forms. Here its cell has 65 O, 33 Si, 26 H and 4 C in all, on 1.63 nm², which makes 0.61 of the added species per nm².", "definition": "A binding energy is the energy that takes one electron out of that atom's core shell, with the other electrons relaxed and the nuclei held, as in the main line of an X-ray photoelectron spectrum (XPS). It counts from the clean face's vacuum level, with the substrate's own lines held where they are on the clean face, as spectra are aligned in practice. A measured spectrum counts from the sample's Fermi level, and so lies several eV lower, so it's the distances between the lines here, the substrate's included, that compare with one. A shift is this line less the other, so that a positive one is a higher binding energy. Its initial-state part is the change in the depth of the shell's Kohn–Sham level without a hole, and its final-state part is the rest, which is negative where the hole is better screened. Satellites, multiplets and vibrations are left out.", "method": "Plane-wave PAW DFT in VASP 6.6.1, in r²SCAN, HSE06 and PBEsol, all on that one structure, with a cutoff of 450 eV, real-space projectors, Gaussian smearing of 0.05 eV, the Γ point, and the Coulomb kernel cut off across the vacuum. The PAW files are O, Si_GW, H and C. Each energy is the difference of two self-consistent total energies, with and without the hole (ΔSCF). The hole is spherical and has no spin, and the rest of the core is frozen. The runs have no spin. The electron leaves the slab. Our own classical correction turns the thin slab, with a hole in every cell, into a thick solid with one hole. It treats the hole as a charge in a layered dielectric (after Komsa and Pasquarello, Phys. Rev. Lett. 110, 095505, 2013), whose permittivity is the slab's own answer to a field in r²SCAN. With a hole the bands' fillings are held, with few or no empty bands, so VASP's warnings of too few bands and of their order are expected. The energy is minimised until a step gains under 3 meV, or for at most 16 steps (twice, if those still gain over 30), in PBEsol from the ground state's orbitals, and then in each other functional from the last one's. That aims at the state which grows out of the ground state, though where the hole pulls an empty level down, electrons can drift into it. Charges are Bader's, from critic2, and count the hole's own. They're only a rough guide to a shift, since a hole makes its atom's basin swell, and the border between two atoms of one element moves easily. So a species' gain of Bader electrons overstates what the hole draws from the slab, most of all where its atom is bonded to the surface. A bond here is a distance within about 0.4 Å of the sum of two covalent radii. For H that is 0.3 Å, so a line's fragment may be named without an H that bridges to the surface.", "scale": "The calculation gives only differences, so each functional is made to match one measured line of each element, which no shift depends on: Si 2p3/2 at 107.1 eV in SiH4 gas (our estimate from the 107.3 eV that Ozaki et al., 2016 give for Si 2p, which we take for the doublet's centre); O 1s at 539.9 eV in H2O gas (as given by Ozaki et al., 2016); C 1s at 290.84 eV in CH4 gas (as given by Wang and Chong, 2025).", "known_errors": "Our lab check was on OH, water and small molecules on oxides, half of them on TiO₂. r²SCAN missed 14 measured shifts between two lines of one element in one sample by 0.30 eV on average, or 11% of their mean size (HSE06 by 0.31 eV and PBEsol by 0.29 eV), and by 1.1 at most, and had the right sign in 14 of the 14 of 0.2 eV or more. It missed 4 distances between lines of unlike elements by 0.34 eV on average, or 0.16% (HSE06 by 0.26 eV and PBEsol by 0.53 eV), and by 0.5 at most. That met our own marks. It had no case like this one, with such a species on this sort of substrate, so these values' errors may be larger. On the molecules by which we chose the PAW files, r²SCAN's shifts differed on average from those of all-electron PySCF, whose whole core relaxes, by 0.18 eV for Si (7%; 6 molecules; 0.11 eV in the final-state part alone), 0.03 eV for O (2%; 8 molecules; 0.05 eV in the final-state part alone) and 0.05 eV for C (1%; 10 molecules; 0.03 eV in the final-state part alone). In tests on a few insulators and semiconductors, a line moved by 0.03 eV on average and 0.16 at most with the holes twice as far apart, at the same coverage (21 holes, in PBEsol); by 0.03 eV on average and 0.10 at most with a thicker slab (9 holes, in PBEsol); by 0.01 eV on average and 0.08 at most with a finer k-mesh (15 holes, in PBEsol); by 0.03 eV on average and 0.13 at most with a cutoff of 600 eV and exact projectors (9 holes, in r²SCAN). Between our thin slabs of one compound, the distance of the substrate's own lines from each other varies by up to about 0.4 eV (0.7 in SrTiO₃). No shift of a surface species from a free molecule was checked against measurements, and such a one also has the error of the face's vacuum level. The lines are for this coverage, and include the field of the species in the other cells. In three PBEsol tests outside metals, a quarter of the coverage moved a line by 0.14 to 0.37 eV, or 14 to 27% of the species' change to the vacuum level. A line also depends on its structure: bonds 0.02 Å shorter moved one molecule's Hf 4f by 0.22 eV.", "substrate": {"about": "Its own lines are of a hole on one atom near the clean slab's middle, which is only 4 Å under its outermost atoms, moved by their initial-state shifts to the mean of that element's atoms there.", "binding_energy_eV": {"Si 2p3/2": {"r²SCAN": 108.64, "HSE06": 108.69, "PBEsol": 108.4}, "O 1s": {"r²SCAN": 537.97, "HSE06": 537.95, "PBEsol": 537.94}}, "electronic_permittivity_in_the_slab's_middle_in_r²SCAN": 2.2, "change_of_the_vacuum_level_from_the_clean_face's_in_r²SCAN_eV": -0.68}, "lines": [{"line": "Si 2p3/2", "atom": "Si1", "which_is": "Si in C4H11OSi, bonded to O and 2 C, and to O of the surface", "atoms_like_it_with_itself": 1, "bond_lengths_ang": {"O": [1.68], "C": [1.84, 1.85], "surface O": [1.62]}, "height_over_the_clean_face's_outermost_heavy_atom_ang": 1.6, "binding_energy_eV": {"r²SCAN": 107.6, "HSE06": 107.64, "PBEsol": 107.51}, "shifts": [{"from": "the substrate's own line", "eV": {"r²SCAN": -1.04, "HSE06": -1.05, "PBEsol": -0.9}, "initial-state_part_in_r²SCAN_eV": -0.9, "final-state_part_in_r²SCAN_eV": -0.14}, {"from": "free SiMe3(OEt)'s Si bonded to O and 3 C", "eV": {"r²SCAN": 1.36, "HSE06": 1.37, "PBEsol": 1.27}, "initial-state_part_in_r²SCAN_eV": 1.8, "final-state_part_in_r²SCAN_eV": -0.44}], "in_r²SCAN": {"bader_charge_without_and_with_the_hole_e": [3.0, 2.58], "species'_gain_of_bader_electrons_with_the_hole": 0.2, "correction_for_the_hole's_images_already_included_eV": 2.24}}, {"line": "O 1s", "atom": "O2", "which_is": "O in C4H11OSi, bonded to C and Si", "atoms_like_it_with_itself": 1, "bond_lengths_ang": {"C": [1.45], "Si": [1.68]}, "hydrogen_bonds": ["accepted from O, 1.91 Å from the H", "accepted from O, 1.84 Å from the H"], "height_over_the_clean_face's_outermost_heavy_atom_ang": 1.2, "binding_energy_eV": {"r²SCAN": 538.32, "HSE06": 538.3, "PBEsol": 538.42}, "shifts": [{"from": "the substrate's own line", "eV": {"r²SCAN": 0.35, "HSE06": 0.35, "PBEsol": 0.48}, "initial-state_part_in_r²SCAN_eV": 0.58, "final-state_part_in_r²SCAN_eV": -0.23}, {"from": "free SiMe3(OEt)'s O bonded to C and Si", "eV": {"r²SCAN": 0.98, "HSE06": 1.0, "PBEsol": 0.98}, "initial-state_part_in_r²SCAN_eV": 1.82, "final-state_part_in_r²SCAN_eV": -0.84}], "in_r²SCAN": {"bader_charge_without_and_with_the_hole_e": [-1.38, -0.8], "species'_gain_of_bader_electrons_with_the_hole": 0.12, "correction_for_the_hole's_images_already_included_eV": 2.22}}, {"line": "C 1s", "atom": "C3", "which_is": "C in C4H11OSi, bonded to 2 H, O and C", "atoms_like_it_with_itself": 1, "bond_lengths_ang": {"H": [1.09, 1.1], "O": [1.45], "C": [1.51]}, "height_over_the_clean_face's_outermost_heavy_atom_ang": 2.2, "binding_energy_eV": {"r²SCAN": 292.67, "HSE06": 292.71, "PBEsol": 292.62}, "shifts": [{"from": "free SiMe3(OEt)'s C bonded to 2 H, O and C", "eV": {"r²SCAN": 0.63, "HSE06": 0.65, "PBEsol": 0.6}, "initial-state_part_in_r²SCAN_eV": 1.22, "final-state_part_in_r²SCAN_eV": -0.59}], "in_r²SCAN": {"bader_charge_without_and_with_the_hole_e": [0.5, -0.58], "species'_gain_of_bader_electrons_with_the_hole": 0.08, "correction_for_the_hole's_images_already_included_eV": 2.28}}, {"line": "C 1s", "atom": "C4", "which_is": "C in C4H11OSi, bonded to 3 H and Si", "atoms_like_it_with_itself": 2, "bond_lengths_ang": {"H": [1.09, 1.09, 1.09], "Si": [1.84]}, "height_over_the_clean_face's_outermost_heavy_atom_ang": 2.3, "binding_energy_eV": {"r²SCAN": 290.1, "HSE06": 290.14, "PBEsol": 290.14}, "shifts": [{"from": "free SiMe3(OEt)'s C bonded to 3 H and Si", "eV": {"r²SCAN": 0.34, "HSE06": 0.35, "PBEsol": 0.32}, "initial-state_part_in_r²SCAN_eV": 0.86, "final-state_part_in_r²SCAN_eV": -0.52}], "in_r²SCAN": {"bader_charge_without_and_with_the_hole_e": [-0.81, -1.42], "species'_gain_of_bader_electrons_with_the_hole": 0.07, "range_of_the_like_atoms'_initial-state_shifts_from_this_one_eV": [0.0, 0.22], "correction_for_the_hole's_images_already_included_eV": 2.3}}, {"line": "C 1s", "atom": "C5", "which_is": "C in C4H11OSi, bonded to 3 H and C", "atoms_like_it_with_itself": 1, "bond_lengths_ang": {"H": [1.09, 1.09, 1.09], "C": [1.51]}, "height_over_the_clean_face's_outermost_heavy_atom_ang": 1.6, "binding_energy_eV": {"r²SCAN": 290.74, "HSE06": 290.74, "PBEsol": 290.7}, "shifts": [{"from": "free SiMe3(OEt)'s C bonded to 3 H and C", "eV": {"r²SCAN": 0.22, "HSE06": 0.22, "PBEsol": 0.17}, "initial-state_part_in_r²SCAN_eV": 0.92, "final-state_part_in_r²SCAN_eV": -0.7}], "in_r²SCAN": {"bader_charge_without_and_with_the_hole_e": [0.1, -1.08], "species'_gain_of_bader_electrons_with_the_hole": 0.06, "correction_for_the_hole's_images_already_included_eV": 2.23}}, {"line": "O 1s", "atom": "O6", "which_is": "surface O bonded to Si, and to Si of the species", "atoms_like_it_with_itself": 1, "bond_lengths_ang": {"Si": [1.6], "species Si": [1.62]}, "height_over_the_clean_face's_outermost_heavy_atom_ang": 0.1, "binding_energy_eV": {"r²SCAN": 537.95, "HSE06": 537.9, "PBEsol": 537.96}, "shifts": [{"from": "the substrate's own line", "eV": {"r²SCAN": -0.02, "HSE06": -0.05, "PBEsol": 0.02}, "initial-state_part_in_r²SCAN_eV": -0.05, "final-state_part_in_r²SCAN_eV": 0.03}], "in_r²SCAN": {"bader_charge_without_and_with_the_hole_e": [-1.63, -0.9], "correction_for_the_hole's_images_already_included_eV": 2.12}}], "agreement_of_the_functionals": {"shifts_whose_sign_they_agree_on": 7, "shifts_whose_sign_they_disagree_on": 0, "other_shifts_within_0.1_eV_of_zero_in_one_or_more": 1, "their_mean_span": "0.07 eV, or 12% of the shifts' mean size"}, "clean_face's_top_atoms'_binding_energies_in_r²SCAN_eV": ["O bonded to H and Si, 0.3 Å deep: 538.52", "Si bonded to 4 O, 1.4 Å deep: 108.74", "O bonded to 2 Si, 1.3 Å deep: 538.13", "Si bonded to 4 O, 1.8 Å deep: 108.64", "O bonded to 2 Si, 1.9 Å deep: 538.04", "Si bonded to 4 O, 2.3 Å deep: 108.73", "O bonded to 2 Si, 2.9 Å deep: 537.98", "Si bonded to 4 O, 2.9 Å deep: 108.63"], "structure": {"about": "In Å, with z along the outward normal. The atoms with lines are numbered, and the rest of the species and the slab's nearest atoms follow.", "cell_ang": [[12.857, 0.0, 0.0], [-2.052, 12.692, 0.0], [0.0, 0.0, 22.0]], "atoms": ["Si1 0.00 0.00 0.00", "O2 -1.16 -1.15 -0.37", "C3 -1.73 -1.98 0.67", "C4 1.48 -0.81 0.76", "C5 -2.70 -2.97 0.05", "O6 0.37 0.60 -1.45", "H 1.90 -1.55 0.08", "H 1.24 -1.29 1.70", "H 2.25 -0.06 0.95", "C -0.77 1.31 1.05", "H -1.66 1.72 0.57", "H -1.06 0.94 2.04", "H -0.07 2.13 1.21", "H -3.50 -2.45 -0.48", "H -2.19 -3.63 -0.64", "H -3.15 -3.58 0.83", "H -2.24 -1.34 1.39", "H -0.92 -2.51 1.18", "Si 0.52 1.24 -2.91", "H -2.50 -0.30 -1.29", "H -0.23 -2.40 -1.48", "O 1.76 2.27 -2.87", "O -0.84 2.04 -3.29", "O 0.72 0.08 -4.02", "O -3.68 -4.22 -2.88", "H -3.30 2.70 -1.43", "O -3.15 0.17 -1.85", "O 0.37 -3.10 -1.78", "O 4.12 -2.66 -1.44", "H 3.75 -3.55 -1.40", "O -2.51 -1.88 -3.40", "Si -2.66 -3.43 -3.86", "O -1.20 -4.08 -3.74", "O -3.61 3.61 -1.53", "Si -3.33 -0.48 -3.33", "O 2.90 -1.14 -3.28"]}, "run_times": ["the ground state of a slab in VASP, in PBEsol and then r²SCAN and then HSE06, with its answer to a field (128 atoms): 1,939 s on 16 vCPUs (AMD EPYC).", "a core hole of a slab in VASP, in PBEsol and then r²SCAN and then HSE06, 6 runs (128 atoms): 626 to 1,014 s each on 16 vCPUs (AMD EPYC, Intel Xeon)."]}